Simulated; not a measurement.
{"formula": "ZrTa5", "space_group": "Cmmm", "property": "relaxed structure and formation energy", "method": {"name": "r²SCAN", "program": "dft", "known_error": "On alloys and other crystals with few anions or none in our tests, it missed measured formation enthalpies by 0.05 eV per atom and volumes by 1.5% on average. Its competing phases and elements may have used any of our builds. Put on one zero, their energies agreed within 0.13 meV per atom in nine of ten, but about one magnetic run in fifty ended in another state."}, "notes": ["A learned potential took the relaxation's first steps, and DFT finished it. No distortion of lower symmetry was looked for, except any that an order of spins or orbitals brings, so the crystal may be unstable against one.", "The values with spin–orbit coupling rest on a further run, with no atom moved. All the others leave it out.", "The hull is built from a list of measured and predicted phases of these elements, in the same method. Most of those were relaxed by a learned potential and then loosely by DFT, which in a few left the potential's cell as it was.", "In our tests the cohesive energies of 22 transition metals missed by 0.4 eV per atom on average, and a compound carries its elements' errors in proportion.", "The states at the Fermi level are averaged over about 0.1 eV.", "A label such as Ta1 counts that element's sites, in the structure's order.", "The formation energy is relative to ω-Zr (lower in r²SCAN than its usual form) and bcc Ta.", "Our list of phases has no other structure of this formula, so none was compared."], "values": {"formation_energy_eV_per_atom": 0.094, "energy_above_hull_meV_per_atom": 102, "cohesive_energy_eV_per_atom": 7.48, "band_gap_eV": 0.0, "states_at_fermi_level_per_eV_per_atom": 1.4, "unenhanced_sommerfeld_coefficient_mJ_per_K2_per_mol_of_atoms": 3.31, "density_g_per_cm3": 14.68, "volume_Å3_per_atom": 18.78, "magnetic_order": "none", "formation_energy_with_spin_orbit_eV_per_atom": 0.091, "band_gap_with_spin_orbit_eV": 0.0, "states_at_fermi_level_with_spin_orbit_per_eV_per_atom": 1.4, "dimensions_of_bonding": 3, "is_polar": false, "nearest_neighbours_Å": {"Ta–Ta": 2.82, "Zr–Ta": 2.9}, "neighbours": {"Zr": "12 Ta (4 at 2.90, 4 at 3.00 and 4 at 3.34 Å) and 2 Zr at 3.35 Å", "Ta1": "10 Ta (4 at 2.88, 2 at 3.35 and 4 at 3.44 Å) and 4 Zr at 2.90 Å", "Ta2": "12 Ta (8 at 2.82 to 2.90 and 4 at 3.35 to 3.38 Å) and 2 Zr at 3.34 Å", "Ta3": "12 Ta at 2.82 to 3.44 Å and 2 Zr at 3.00 Å"}, "lowest_mixture_of_other_formulas": [{"formula": "Ta", "space_group": "P-42_1m", "share_of_atoms": 0.833, "formation_energy_eV_per_atom": -0.01, "lies_below_the_elements_reference": true, "structure_is_from": "the Materials Project"}, {"formula": "Zr", "share_of_atoms": 0.167}], "energy_above_that_mixture_meV_per_atom": 102}, "structure": {"cell": {"a": 4.741, "b": 14.21, "c": 3.345}, "sites": [["Zr", "2a", 0, 0, 0], ["Ta", "2c", 0.5, 0, 0.5], ["Ta", "4i", 0, 0.3347, 0], ["Ta", "4j", 0, 0.1752, 0.5]], "relaxed_in": "r²SCAN", "before_relaxation": {"source": "a calculated one from the Alexandria database", "space_group": "Cmmm", "cell": {"a": 4.755, "b": 14.242, "c": 3.364}, "sites": [["Zr", "2a", 0, 0, 0], ["Ta", "2c", 0.5, 0, 0.5], ["Ta", "4i", 0, 0.3344, 0], ["Ta", "4j", 0, 0.1748, 0.5]]}}, "notes_on_the_results": {"notes": ["No lower state came from starting with parallel or opposed spins."]}, "run_times": {"relaxation_and_ground_state": ["The learned potential PET-MAD, first guess at the structure, which DFT may not use (6 atoms): 10 s on 4 vCPUs (Intel Xeon).", "r²SCAN single point, 17 runs: from 7 s (6 atoms, 288 k-points, light settings) to 29 s (12 atoms, 144 k-points, spin-polarised, light settings) on 4 vCPUs (AMD EPYC), summing to 4.0 min.", "r²SCAN single point, 2 runs (12 atoms, 144 k-points, spin-polarised, light settings): 11 to 13 s each on 16 vCPUs (AMD EPYC).", "r²SCAN relaxation (6 atoms, 336 k-points, 7 steps): 16 s on 4 vCPUs (AMD EPYC).", "r²SCAN relaxation (6 atoms, 768 k-points, 5 steps): 12 s on 16 vCPUs (AMD EPYC).", "r²SCAN single point with band energies (6 atoms, 384 k-points, bands at 334 k-points): 8 s on 16 vCPUs (AMD EPYC).", "r²SCAN single point with density of states (6 atoms, 144 k-points, 1,152-point k-mesh for the density of states): 14 s on 4 vCPUs (AMD EPYC).", "r²SCAN+SOC single point with density of states (6 atoms, 144 k-points, 1,152-point k-mesh for the density of states): 13 s on 16 vCPUs (AMD EPYC).", "Together these used 34 vCPU-minutes."]}}